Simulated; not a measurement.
{"material": "amorphous Ti₆₄Ni₃₆", "nominal_atomic_percent": {"Ni": 36.0, "Ti": 64.0}, "how_its_cells_were_made": "The learned potential PET-MAD-S 1.6 cooled 6 melts of about 100 atoms (starting temperature 1400 to 1700 K) at 11 to 14 K/ps, with its pressure corrected to DFT's, to 45% of their starting temperature, and then to 300 K in a few ps. VASP, in r²SCAN at one k-point, without spin, then relaxed each glass's atoms and volume at 0 K. So fast a quench leaves more disorder than a real glass has, and the composition may really crystallise or unmix.", "cell": "Number 2 of 6. One cell's values scatter about the glass's.", "atoms_in_the_cell": {"Ni": 36, "Ti": 64}, "structure": {"method": "A learned potential's quench, relaxed in r²SCAN by VASP.", "cubic_cell_side_angstrom": 11.342, "positions_angstrom": {"Ni": [[3.59, 2.53, 9.58], [1.65, 7.1, 7.6], [3.86, 9.08, 4.41], [8.28, 4.71, 5.15], [3.62, 10.52, 0.69], [10.04, 9.37, 0.02], [7.75, 9.79, 10.65], [6.53, 5.83, 7.59], [8.84, 0.23, 0.59], [1.83, 7.62, 3.09], [7.73, 5.24, 1.12], [5.09, 7.34, 8.95], [5.78, 6.63, 2.28], [6.08, 6.1, 5.08], [4.69, 0.3, 9.93], [8.12, 3.2, 10.71], [0.36, 5.93, 9.4], [5.62, 2.05, 2.25], [10.38, 9.35, 5.99], [3.48, 5.73, 2.01], [2.0, 1.4, 8.13], [0.58, 3.92, 4.94], [9.95, 2.4, 5.3], [8.74, 0.17, 4.95], [8.39, 9.31, 1.78], [3.0, 8.43, 10.7], [9.68, 0.13, 7.26], [2.81, 6.38, 9.48], [3.77, 3.13, 7.15], [9.48, 1.49, 2.96], [6.04, 9.56, 1.34], [1.64, 6.06, 5.44], [0.82, 3.61, 1.02], [9.06, 6.0, 8.35], [0.05, 9.12, 3.73], [2.56, 1.27, 3.54]], "Ti": [[5.17, 9.3, 10.45], [2.73, 4.4, 11.1], [10.71, 7.54, 7.43], [10.52, 7.61, 1.94], [10.54, 4.86, 6.55], [5.59, 8.37, 6.56], [7.56, 2.41, 4.51], [9.73, 4.14, 3.39], [4.43, 0.86, 7.56], [6.64, 10.75, 8.59], [6.23, 2.36, 9.18], [8.37, 3.59, 7.55], [7.32, 5.31, 9.96], [1.14, 5.3, 2.91], [9.86, 7.2, 10.44], [3.35, 9.13, 7.96], [8.78, 1.31, 9.38], [11.22, 0.12, 4.91], [10.25, 2.15, 0.59], [4.65, 4.67, 9.07], [3.85, 8.37, 1.81], [7.37, 7.61, 0.47], [1.82, 4.44, 7.87], [8.22, 6.97, 6.09], [5.9, 3.83, 6.35], [10.64, 6.78, 4.61], [7.39, 7.94, 8.82], [7.75, 2.79, 1.68], [5.83, 10.9, 5.39], [5.46, 3.89, 0.34], [3.25, 3.38, 2.42], [10.21, 4.03, 9.46], [0.84, 8.63, 9.46], [2.0, 10.35, 3.11], [1.66, 8.5, 5.61], [1.13, 2.43, 10.06], [1.29, 0.77, 0.95], [10.94, 2.17, 7.56], [9.5, 9.67, 8.78], [2.43, 10.96, 9.84], [1.18, 9.32, 0.78], [3.97, 6.27, 6.91], [7.36, 1.29, 6.88], [3.02, 10.98, 5.62], [10.23, 5.05, 0.77], [7.92, 9.69, 6.49], [5.83, 4.37, 3.39], [1.81, 2.02, 5.8], [4.78, 1.93, 4.67], [8.97, 9.06, 4.03], [10.5, 10.77, 2.13], [3.82, 1.66, 0.49], [0.51, 2.36, 3.1], [0.83, 10.61, 7.44], [4.66, 11.13, 2.8], [3.23, 4.22, 4.99], [11.12, 0.01, 10.17], [1.4, 6.61, 0.39], [8.09, 6.48, 3.22], [4.67, 6.45, 11.29], [7.4, 0.0, 2.94], [3.94, 6.73, 4.17], [6.24, 8.65, 3.72], [6.47, 0.51, 0.16]]}}, "density": {"method": "The volume that VASP's r²SCAN gave after the learned potential's quench.", "known_error": "Against 31 measured amorphous metals it was 3% high on average, and its root-mean-square error in a change was 9%.", "g_per_cm3": 5.89}, "resistivity": {"method": "Calculated by the Kubo–Greenwood formula, in r²SCAN without spin, by our plane-wave PAW DFT code, at 500 eV on a shifted 3×3×3 mesh. The formula's delta function is broadened to a half-width of 0.1 eV at 1/e of its height. The conductivity is averaged over the axes. The structure is VASP's relaxed one, with no thermal motion, so the temperature enters only by the Fermi function. Spin–orbit coupling, localisation beyond the cell, and a real sample's impurities, voids and surfaces are left out.", "known_error": "It narrowly missed our bar on 93 measured amorphous metals with under 40% of Mn, Fe and Co. It was about 10% low on average, and the root-mean-square error of the logarithm was 26% (32% among films), against 53% for one constant. By a split made afterwards, the 71 that are based on transition metals give 21% against 28%, with 83% of clearly different pairs in the right order, where our bar is 85%. All ten that measure over 300 µΩ cm came out at 0.4 to 0.7 of that. Only one of the 93 held nitrogen, and none was a boride or phosphide of an early transition metal.", "cautions": ["Some of these results are doubtful; see the notes after them."], "at_300_k_microohm_cm": 217.0, "at_other_broadenings_microohm_cm": {"0.05 eV": 237.0, "0.2 eV": 200.0, "0.4 eV": 179.0}, "notes_on_the_results": {"cautions": ["In this cell, the program found no broadening at which the conductivity is level at 300 K.", "The ten checked alloys that were calculated at over 200 µΩ cm came out at 0.5 to 1.4 of their measured values, and mostly too low."]}}, "density_of_states": {"method": "Our sums over the same levels, in r²SCAN without spin, by our plane-wave PAW DFT code, each broadened by exp(−x²/s²) with s = 0.15 eV, and counting both spins.", "known_error": "It wasn't checked against measurements. A measured Sommerfeld coefficient is larger than the bare one, by the electrons' coupling to vibrations and spins.", "at_the_fermi_level_per_ev_and_atom": 0.94}, "run_times": ["r²SCAN ground state and Kubo–Greenwood sums in our DFT code (100 atoms): 278 s on 16 vCPUs (AMD EPYC)."]}